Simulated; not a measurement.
{"formula": "K2Fe(HPO4)(H2PO4)F2", "space_group": "P2_1", "property": "band gap", "method": {"name": "HSE06, without phonons or spin–orbit coupling", "program": "dft", "known_error": "In our tests on 44 magnetic insulators of 3d metals, HSE06 missed the measured gap, mostly an edge of absorption, by 0.7 eV on average, and was usually too wide."}, "notes": ["The least direct gap is taken within one spin.", "Excitations within a partly filled d shell can absorb light far below this gap.", "Coordinates of k are in the reciprocal axes of the conventional cell.", "The remaining notes are on the crystal's structure and ground state.", "r²SCAN+U can choose the wrong magnetic order, or give one to a crystal that really has none."], "caution": "The crystal's structure or ground state is in some doubt; see the notes after the results.", "values": {"band_gap_eV": 4.22, "gap_type": "between opposite spins", "valence_top_at": "zone-boundary point k = (0.5, 0, 0)", "conduction_bottom_at": "Γ", "least_direct_gap_eV": 4.36, "least_direct_gap_at": "zone-boundary point k = (0.5, 0.5, −0.5)", "sizes_of_the_largest_moments_within_atomic_spheres_μB": {"Fe": 4.11}}, "structure": {"cell": {"a": 4.796, "b": 8.317, "c": 10.842, "beta": 92.8}, "sites": [["K", "2a", 0.0038, 0, 0.0834], ["K", "2a", 0.0088, 0.2958, 0.5806], ["Fe", "2a", -0.0019, 0.8949, 0.7498], ["H", "2a", 0.4553, 0.7424, 0.9765], ["H", "2a", 0.4573, 0.553, 0.4776], ["H", "2a", 0.4858, 0.8844, 0.2472], ["P", "2a", 0.4879, 0.637, 0.1631], ["P", "2a", 0.4821, 0.6536, 0.6658], ["O", "2a", 0.2584, 0.2045, 0.2578], ["O", "2a", 0.2537, 0.0902, 0.7599], ["O", "2a", 0.2684, 0.5086, 0.1401], ["O", "2a", 0.2669, 0.786, 0.6424], ["O", "2a", 0.3448, 0.7854, 0.2213], ["O", "2a", 0.346, 0.5054, 0.7214], ["O", "2a", 0.4021, 0.1036, 0.4647], ["O", "2a", 0.401, 0.1937, 0.9658], ["F", "2a", 0.1816, 0.4892, 0.3982], ["F", "2a", 0.1806, 0.8067, 0.9007]], "relaxed_in": "r²SCAN+U (U = 2.5 eV on Fe)", "starting_structure": "a calculated one from the Materials Project"}, "ground_state": {"method": "r²SCAN+U", "program": "dft", "energy_above_hull_meV_per_atom": 0, "band_gap_eV": 3.06, "magnetic_order": "ferromagnetic", "kind_of_order_is_decided_in_this_method": false}, "notes_on_the_results": {"notes": ["The valence top is in the majority spin, and the conduction bottom in the other.", "The remaining notes are on the crystal's structure and ground state.", "The magnetic order is undecided, since the lowest states are too close to rank with confidence.", "The gap depends on the order: in r²SCAN+U and on the same k-points, another state, with opposed spins and no net moment, has a gap that is 0.10 eV wider."]}, "run_times": {"this_property": ["HSE06 single point with band energies (36 atoms, 16 k-points, bands at 7 k-points, spin-polarised): 2.3 min on 16 vCPUs (Intel Xeon)."]}}